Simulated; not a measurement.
{"formula": "Eu3Mg5Si5", "space_group": "Pnma", "property": "electric field gradients and quadrupole couplings", "method": {"name": "r²SCAN", "program": "dft", "known_error": "In our tests on 74 crystals, none a known magnet or with a U, 83 quadrupole couplings lay typically 10% from the measured ones, but small ones can be far off, and in four salts with nearly degenerate d orbitals Fe's Mössbauer splittings were mostly 1.6 to 3 times too large."}, "notes": ["The gradients are for atoms at rest. Vzz is the tensor's principal value of largest size. A coupling is the size of eQVzz/h, for the isotope's tabulated quadrupole moment Q (Stone, IAEA, INDC(NDS)-0833, 2021). A site's number counts its element's sites in the structure's order.", "Spin–orbit coupling is left out, which can move the gradients at and beside Eu. In our tests it moved some heavy elements' by next to nothing, and Bi's in Bi₂Se₃ by over half.", "We haven't compared a gradient at Eu with measurement, so the known error doesn't cover it.", "The gradients are those of the magnetic state, whose order, uneven filling of the orbitals or slight distortion can give a site a gradient or an asymmetry that the structure's symmetry forbids. Where it makes a site's atoms differ, the largest is given. An NQR line leaves out the hyperfine field of that order, which would split it.", "The remaining notes are on the crystal's structure and ground state.", "r²SCAN puts Eu's filled 4f levels too high, which narrows the gap of a compound of divalent Eu or closes it, and its volume can be 5% too small.", "r²SCAN can choose the wrong magnetic order in a metal."], "caution": "Some of these results are doubtful; see the notes after them.", "structure": {"cell": {"a": 14.242, "b": 4.446, "c": 18.106}, "sites": [["Eu", "4c", 0.0885, 0.25, 0.1539], ["Eu", "4c", 0.2913, 0.25, 0.987], ["Eu", "4c", 0.3635, 0.25, 0.1924], ["Mg", "4c", 0.0218, 0.25, 0.4396], ["Mg", "4c", 0.0534, 0.25, 0.9571], ["Mg", "4c", 0.266, 0.25, 0.7728], ["Mg", "4c", 0.3362, 0.25, 0.3722], ["Mg", "4c", 0.4635, 0.25, 0.8117], ["Si", "4c", 0.0798, 0.25, 0.8099], ["Si", "4c", 0.092, 0.25, 0.5759], ["Si", "4c", 0.1495, 0.25, 0.3274], ["Si", "4c", 0.2537, 0.25, 0.6169], ["Si", "4c", 0.3661, 0.25, 0.5197]], "relaxed_in": "r²SCAN", "starting_structure": "a calculated one from the Materials Project"}, "values": {"sites": {"Eu1": {"Vzz_1e21_V_per_m2": -4.32, "asymmetry": 0.34, "isotope": "151Eu", "quadrupole_coupling_size_MHz": 94.3, "highest_NQR_line_MHz": 27.7}, "Eu2": {"Vzz_1e21_V_per_m2": -4.63, "asymmetry": 0.92, "isotope": "151Eu", "quadrupole_coupling_size_MHz": 101, "highest_NQR_line_MHz": 27.1}, "Eu3": {"Vzz_1e21_V_per_m2": 13.8, "asymmetry": 0.06, "isotope": "151Eu", "quadrupole_coupling_size_MHz": 302, "highest_NQR_line_MHz": 90.4}, "Mg1": {"Vzz_1e21_V_per_m2": -0.69, "asymmetry": 0.88, "Vzz_axis": "at 21° to its shortest bond (to Si)", "isotope": "25Mg", "quadrupole_coupling_size_MHz": 3.34, "highest_NQR_line_MHz": 0.902}, "Mg2": {"Vzz_1e21_V_per_m2": 0.55, "asymmetry": 0.87, "Vzz_axis": "along b", "isotope": "25Mg", "quadrupole_coupling_size_MHz": 2.64, "highest_NQR_line_MHz": 0.714}, "Mg3": {"Vzz_1e21_V_per_m2": 0.67, "asymmetry": 0.83, "Vzz_axis": "towards a neighbouring Si", "isotope": "25Mg", "quadrupole_coupling_size_MHz": 3.25, "highest_NQR_line_MHz": 0.883}, "Mg4": {"Vzz_1e21_V_per_m2": -0.47, "asymmetry": 0.68, "Vzz_axis": "at 27° to its shortest bond (to Si)", "isotope": "25Mg", "quadrupole_coupling_size_MHz": 2.24, "highest_NQR_line_MHz": 0.625}, "Mg5": {"Vzz_1e21_V_per_m2": -0.48, "asymmetry": 0.1, "Vzz_axis": "towards a neighbouring Mg", "isotope": "25Mg", "quadrupole_coupling_size_MHz": 2.32, "highest_NQR_line_MHz": 0.695}, "Si1": {"Vzz_1e21_V_per_m2": 1.81, "asymmetry": 0.12}, "Si2": {"Vzz_1e21_V_per_m2": 3.03, "asymmetry": 0.29}, "Si3": {"Vzz_1e21_V_per_m2": 1.04, "asymmetry": 0.16}, "Si4": {"Vzz_1e21_V_per_m2": -3.88, "asymmetry": 0.58}, "Si5": {"Vzz_1e21_V_per_m2": 2.2, "asymmetry": 0.54}}}, "ground_state": {"method": "r²SCAN", "program": "dft", "energy_above_hull_meV_per_atom": 0, "magnetic_order": "ferromagnetic"}, "notes_on_the_results": {"notes": ["At Eu1, Eu2, Eu3, Si1, Si2, Si3, Si4 and Si5, a coarser mesh of k-points may change the gradient by up to a quarter, or by 0.04 × 10²¹ V/m² where it is small.", "Where the asymmetry is near 1, Vzz's sign and axis say little."]}, "run_times": {"this_property": ["r²SCAN single point with electric field gradients, 2 runs (52 atoms, spin-polarised): 5.0 min (60 k-points) and 8.0 min (108 k-points) on 16 vCPUs (AMD EPYC)."]}}